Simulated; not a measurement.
{"formula": "IrPt2Sb6", "space_group": "P-31m", "property": "optical response and colour of a metal", "method": {"name": "r²SCAN", "program": "dft", "known_error": "In our tests on 21 metals, its reflectance near 633 nm missed the measured one by 4 percentage points in the median, but by 19 to 28 in copper, TiN and AuAl₂, and in an earlier test by 38 in VN."}, "notes": ["The spectrum is that of independent particles, without local fields or spin–orbit coupling. The free electrons' damping isn't calculated, but taken as 0.1 eV. The transitions between bands are smeared by 0.1 eV, and their lifetimes, which would smooth peaks and dips, are left out.", "A reflectance is a flat surface's at normal incidence, and the colour is that of its mirror reflection in daylight. They and ε are means over polarisations. The film is free-standing and has that mean ε, and the sunlight is AM1.5G. The sphere is far smaller than the wavelength, and a value for a range is a mean over photon energy.", "The lowest plasmon is taken as the first energy at which ε₁ rises through zero with an ε₂ under 2, or under 5 if that zero is sharp. The strongest peak of energy loss can lie far higher. Over 8 eV ε₁ often grazes zero, so the plasmon can be many eV wide, and another zero could have counted. Its energy hasn't been tested against measurement."], "values": {"unscreened_plasma_energy_of_free_electrons_eV": 3.06, "least_unscreened_plasma_energy_over_polarisations_eV": 2.71, "polarisation_of_plasmon_and_onset": "along c", "lowest_plasmon_eV": 16.49, "interband_onset_eV": null, "reflectance_percent": {"450 nm": 62, "550 nm": 58, "633 nm": 56, "650 nm": 56}, "permittivity_at_633_nm": {"ε1": 21, "ε2": 32}, "interband_ε2": {"0.5 eV": 25, "0.75 eV": 19, "1 eV": 10, "1.25 eV": 15, "1.5 eV": 19, "2 eV": 32, "3 eV": 24, "5 eV": 8.1}, "colour_CIELAB": {"L*": 81, "a*": 0, "b*": -3, "C*": 3}, "sunlight_absorbed_by_an_opaque_piece_percent": 46, "daylight_through_a_10_nm_film_percent": 12, "width_of_hyperbolic_range_eV": 0.0, "absorption_of_a_small_sphere_in_water_um2_per_um3": {"400 to 700 nm": 7.7, "700 to 1350 nm": 2.8}, "mean_interband_ε2_from_800_to_2500_nm": 16}, "structure": {"cell": {"a": 6.84, "c": 5.234}, "sites": [["Ir", "1a", 0, 0, 0], ["Pt", "2d", "1/3", "2/3", 0.5], ["Sb", "6k", 0.3525, 0, 0.2222]], "relaxed_in": "r²SCAN", "starting_structure": "a calculated one from the Alexandria database"}, "ground_state": {"method": "r²SCAN", "program": "dft", "energy_above_hull_meV_per_atom": 108, "magnetic_order": "none"}, "notes_on_the_results": {"notes": ["The free electrons' plasma energy is 3.06 eV (2.7 across c and 3.7 along c). The plasmon is given for light polarised along c, where the crystal conducts best. That polarisation's ε₁ first rises through zero at 0.88 eV, but with an ε₂ of 13 that is too damped to count as a plasmon. The lowest zero that is sharp, or has little loss, is the plasmon at 16.49 eV.", "Up to 8 eV, the mean ε₂ of the transitions between bands has a local peak of 35 at 2.2 eV. For light polarised along c, the ε₂ of the transitions between bands is already over 1 at 0.3 eV, the lowest energy that is looked at, so no onset is given. A clear window, in which it stays under 1 just above the plasmon, is looked for only where the plasmon lies under 5 eV.", "At 633 nm, depending on the polarisation, it reflects 58% across c and 53% along c, a contrast of 5 points.", "Between 0.5 and 5 eV, a small sphere of it in water absorbs with its most prominent peak at 0.86 eV, where its cross-section for each volume is 4.7 μm² per μm³ and ε is −1.0 + 14i for the polarisation that absorbs most. By 5 eV that cross-section has risen further, to 65. The sphere's plasmon needs ε₁ near −3.5 and a small ε₂.", "From 2.44 eV to 2.78 eV, ε₁ is negative for one polarisation and positive for another, and that is the widest of several such stretches. But to count as hyperbolic it has to be larger in size than ε₂ in both, and no such range is 0.05 eV wide. Within that stretch it comes nearest at 2.71 eV, where ε is −3.2 + 30i across c and 3.6 + 33i along c."]}, "run_times": {"this_property": ["r²SCAN single point with independent-particle optics (9 atoms, 324 k-points, 147 bands, k·p interpolation between the k-points): 2.4 min on 4 vCPUs (Intel Xeon)."]}}